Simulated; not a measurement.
{"film": "amorphous In–W oxide (In:W = 5:1)", "defect": "one added H", "series": "Added H atoms in amorphous In–W oxide (In:W = 5:1), from site to site", "method": "Plane-wave PAW DFT in our DFT code, at the one k-point (¼, ¼, ¼) and at the film's own fixed lattice. r²SCAN found the structures, with the middle of a smooth cutoff at 330 eV in the searches and then at 540 eV. HSE06, DD-PBE0 and HISS are single points at those structures, at 510 eV. DD-PBE0 has 1/ε∞ = 0.258 of exact exchange, by the film's calculated ε∞, and HISS is a double range-separated hybrid. An even number of electrons was relaxed without spin, and then tested for a lower magnetic state in r²SCAN, but in the hybrids' single points only at saddles with a narrow gap, and where W has about a fifth or more of r²SCAN's highest filled level. \"HSE06, relaxed\" is no single point, but has each structure converged again in HSE06. At each charge DFT relaxed starting structures about the site, and for a full shell that stayed there a learned potential proposed more. The lowest form at the site was taken, which needn't be the lowest in the cell. Where hops were searched, it then settled, step by step, into any lower minimum that it reaches with its electrons kept, either over less than 0.2 eV or, if that minimum is no hop away, by a way no higher than its lowest hop. Values are for the settled form unless they say otherwise. No search was made for single electrons on one or two W ions, which r²SCAN may not hold. H was searched throughout one sphere, of radius 3.5 Å about an O, so its forms lie at different places. At +1 it's a hydroxyl. At −1 it was searched as H⁻ on metal, and separately as a hydroxyl beside two electrons that metals trap within 4.2 Å of the H, and a level takes the lower of those in each method unless it says otherwise. That second search mostly began by drawing two metals together as the O between them made way, or by making room for a lone pair on any Sn, Sb or Ge. It had no learned potential, hops or settling, so how fast its form arises is unknown, and charge 0 wasn't started from it. A hop moves an O or H by over 1.5 Å to another site, or changes what an H is bonded to. It keeps any trapped electrons at every minimum and saddle on its way, and in r²SCAN has a barrier back of at least 0.15 eV. Its barrier is r²SCAN's highest saddle over the start, with no zero-point energy or correction for images. Where it has several, those within 0.1 eV of that one were tested too, and some lower ones, as where its prefactor is large. Its rate adds the waiting time over any of them that lengthens the wait by a quarter or more in some method. An untested one may still be the slowest. A rate is along that one way, and counts no time in any minimum but the start. A hop's end may fall further. A single hop may be undone, so these aren't the activation energies of diffusion. Climbing-image nudged elastic bands (NEBs) ran towards the likeliest neighbouring minima. A saddle was sought at each hump, and any that converged was relaxed down both sides, until saddles, or NEBs with no hump, joined the two ends, or a few rounds had run. The lowest hops found are given, with each sort of end in turn. Rates are from harmonic transition-state theory with quantum modes and no thermal expansion, times Skodje and Truhlar's tunnelling factor for a parabolic barrier. A prefactor is one saddle's rate divided by exp(−barrier/kT), so it includes the zero-point energy, which the barrier leaves out. Every method's rate has r²SCAN's prefactor, in which any other mode within 15 cm⁻¹ of zero counts as 15. The modes are the whole cell's, at the lower cutoff. Structures and charges are r²SCAN's. A metal counts as bonded to O and to H within 2.65 and 2.45 Å for In and 2.55 and 2.25 Å for W. A bond to O is broken or made if it passes that by 0.15 Å on both sides. Coordinates are in Å from the O, the vacant site, the H or the middle of two H.", "film's_making": "The film is modelled by 6 cubic and periodic cells of 165 atoms, with no surface and no hydrogen of their own. They're fully oxidised (In at +3, W at +6), so no cation dopes them, and they have no carriers. A learned potential cooled each from a melt, at 30 K/ps from 1,900 to 700 K, at no pressure. Its cations began mixed at random, and cells so small can't show whether they would separate. r²SCAN relaxed the cells to zero pressure, though a cube keeps a shear stress, mostly of 1 to 2 GPa, and aged them: it put a vacancy (neutral, and +2) or a proton at each O, or a hydride beside each metal atom, relaxed, undid that and relaxed again, and kept forms that were over 0.04 eV lower with no O–O or metal–metal bond. A wider search can still find lower ones. A sputtered or ALD film isn't made so, and its structure may differ.", "known_errors": "A random sample of defects was repeated, across some tens of amorphous oxides of In or Sn with various other cations. At the same structures, 55 r²SCAN barriers differed in VASP by 0.04 eV (root mean square; 5% of their mean). Against the RPA at the same structures, 227 barriers differed by 14% of their mean in r²SCAN, 8% in HSE06, 7% in DD-PBE0 and 18% in HISS (root mean squares). On average r²SCAN's were 7% lower, and HISS's 7% higher. The following tests are of the same methods in amorphous In–Ga–Zn oxides, and not in this film. At 34 sites r²SCAN's search was repeated with twice the effort and another seed. Of their 50 lowest barriers, 37 stayed within 0.05 eV. The rest moved by a median of 24%, and three several-fold, mostly as the defect began in another form. At the full cutoff and with opposite finite differences, 12 hops' r²SCAN prefactors moved by 0.08 of a decade (root mean square; 20%), but the harmonic approximation itself wasn't tested. Converged again in cells eight times as large, in r²SCAN at the lower cutoff, 61 barriers moved by 0.10 eV (root mean square; 12% of their mean), and most where the defect rearranges the film widely. Nine more had saddles whose filled level lay over r²SCAN's conduction edge or within 0.3 eV of it, and at least four of those ionised. Even with their electrons kept at the defect, the nine fell by 25% on average (17% in HSE06 at those structures), and two by over 75%. ", "lab_check": "Nothing that this method gives for defects in this film has been checked against measurements. Against six measured amorphous oxides with Sn or Mg, HSE06's gaps were on average 31% too narrow, and HISS's and DD-PBE0's 12 and 15% off (root mean squares). What follows is of the same method in oxides of In, Ga and Zn alone. We found no measurement of single hops in a film, or of H⁻'s, so only H⁺'s long-range diffusion was tested. For H⁺ in crystalline In₂O₃, HSE06's diffusivity at 450 °C was 6 times the measured one, within our bar of 30 times, but its activation energy was 44% (0.21 eV) too high, which misses our bar of 25%. In amorphous InGaZnO₄, HSE06's diffusivity (a geometric mean of eight cells) was off from four measured ones by a factor of 12 (from the logarithms' root mean square), within the bar of 30, being about 12 times too low at 100 °C and 19 times too high at 400. Its activation energy was 54% (0.44 eV) over the slope through those four, which misses the bar of 25%, and the other methods' were 46 to 68% over. The search was widened after the first comparison, in which HSE06 had a factor of 14 and 61%. The four are from one study, by way of a later paper's figure, of films rich in H whose ratio we took to be 1:1:1, and don't lie on one line: deuterium's slope up to 200 °C is 0.89 eV, and H's from 300 °C is 1.29. In crystalline ZnO, where we set no bar as measured slopes disagree, HSE06's diffusivity at 300 °C was about 85 times two measured ones, which traps may lower. Models of films' anneals and transistors' drift that were built on like calculations have missed their tests against measurements.", "cell": {"atoms": "In50 W10 O105", "side_Å": 13.16, "film's_density_g/cm³": 6.73}, "site": "cell 4, site 111, an O that was chosen at random, apart from its cell's others", "charges": [{"charge": "+1", "start": {"hydrogen_is": "a hydroxyl", "hydrogen": [{"nearest_O_Å": 0.975, "next_O_Å": 2.03, "between_those_O_Å": 2.71, "nearest_O's_metals": "In at 2.13 Å (5 O), In at 2.23 Å (5 O), W at 2.33 Å (6 O)", "Bader_charge_e": 0.62}]}, "search": "17 relaxations at neighbouring places, 26 NEBs and 31 saddles", "hops": [{"hop": "the proton moves to another O", "saddles_on_the_way": 1, "H_moves_Å": [1.28], "film's_change": {"furthest_move": "O by 0.65 Å", "move_over_0.5_Å": "1 O and 1 In", "bonds_broken": "1 In–O"}, "saddle": {"its_unstable_mode_moves_most": "H", "hydrogen": [{"nearest_O_Å": 1.145, "next_O_Å": 1.34, "between_those_O_Å": 2.43, "nearest_O's_metals": "In at 2.10 Å (5 O), In at 2.19 Å (5 O), W at 2.33 Å (6 O)", "Bader_charge_e": 0.62}], "atoms_within_3.5_Å_of_the_moving_H_xyz": "H 0.00 0.00 0.00; O -0.04 -1.13 -0.19; O 0.15 1.13 0.71; In -0.64 -1.17 1.92; O 0.24 0.55 -2.37; In 1.95 -1.44 -0.74; O -2.23 1.11 -1.16; In -1.38 2.47 0.29; In 2.11 1.95 0.63; O 1.41 -1.02 2.49; O 3.08 0.03 0.41; O -2.65 -0.75 1.60; W -0.96 -2.78 -1.55; W -1.45 1.08 -2.86; O -1.57 -1.20 -2.78; O -2.44 -2.33 -0.54", "imaginary_wavenumber_cm⁻¹": 738}, "end": {"hydrogen_is": "a hydroxyl", "hydrogen": [{"nearest_O_Å": 0.978, "next_O_Å": 2.02, "between_those_O_Å": 2.86, "nearest_O's_metals": "In at 2.16 Å (4 O), In at 2.21 Å (6 O)", "Bader_charge_e": 0.6}]}, "end_over_the_start_eV": {"r²SCAN": -0.27, "HSE06": -0.31, "DD-PBE0": -0.31, "HISS": -0.35}, "barrier_eV": {"r²SCAN": 0.21, "HSE06": 0.19, "DD-PBE0": 0.2, "HISS": 0.21, "HSE06, relaxed": 0.19}, "barrier's_range_across_methods": {"eV": 0.02, "percent_of_their_mean": 11}, "zero-point_change_eV": -0.11, "rates": {"100 °C": {"prefactor_THz": 110.0, "log10_of_the_rate_per_second": {"r²SCAN": 11.2, "HSE06": 11.4, "DD-PBE0": 11.4, "HISS": 11.3, "HSE06, relaxed": 11.5}, "range_in_decades": 0.3, "H's_rate_over_D's": 3.9}, "250 °C": {"prefactor_THz": 38.0, "log10_of_the_rate_per_second": {"r²SCAN": 11.5, "HISS": 11.6}, "range_in_decades": 0.1, "H's_rate_over_D's": 2.7}}, "notes": ["At the end, relaxing in HSE06 led to another structure, with a move of 0.9 Å, so that has no value.", "No rate is given where the highest saddle counted, with its zero-point energy, is under 2kT, or where it would pass kT/h, as the theory then fails."]}, {"hop": "the proton moves to another O", "saddles_on_the_way": 2, "H_moves_Å": [1.81], "film's_change": {"furthest_move": "O by 1.15 Å", "move_over_0.5_Å": "5 O", "bonds_broken": "4 In–O", "bonds_made": "2 In–O and 1 W–O"}, "saddle": {"its_unstable_mode_moves_most": "H", "hydrogen": [{"nearest_O_Å": 1.087, "next_O_Å": 1.38, "between_those_O_Å": 2.44, "nearest_O's_metals": "W at 1.92 Å (6 O), In at 2.23 Å (4 O)", "Bader_charge_e": 0.64}], "atoms_within_3.5_Å_of_the_moving_H_xyz": "H 0.00 0.00 0.00; O 0.10 0.74 -0.79; O -0.39 -0.70 1.12; In -2.08 -1.30 0.07; In 0.77 2.24 0.73; O 1.71 -2.09 -0.13; W 0.58 0.50 -2.64; O 2.18 0.97 1.57; In 1.19 -1.82 1.90; O 0.20 -1.67 -2.46; In -1.35 0.49 2.71; O -2.83 0.28 1.15; O 2.28 -0.25 -2.23; O -0.65 -3.17 -0.11; O -0.49 2.34 2.34", "imaginary_wavenumber_cm⁻¹": 180}, "end": {"hydrogen_is": "a hydroxyl", "hydrogen": [{"nearest_O_Å": 0.991, "next_O_Å": 1.67, "between_those_O_Å": 2.59, "nearest_O's_metals": "In at 2.13 Å (5 O), In at 2.13 Å (5 O), In at 2.28 Å (5 O)", "Bader_charge_e": 0.63}]}, "end_over_the_start_eV": {"r²SCAN": 0.62, "HSE06": 0.54, "DD-PBE0": 0.55, "HISS": 0.52, "HSE06, relaxed": 0.57}, "barrier_eV": {"r²SCAN": 0.89, "HSE06": 0.83, "DD-PBE0": 0.85, "HISS": 0.87, "HSE06, relaxed": 0.86}, "barrier's_range_across_methods": {"eV": 0.06, "percent_of_their_mean": 7}, "zero-point_change_eV": -0.11, "rates": {"100 °C": {"prefactor_THz": 360.0, "log10_of_the_rate_per_second": {"r²SCAN": 2.5, "HSE06": 3.3, "DD-PBE0": 3.1, "HISS": 2.9, "HSE06, relaxed": 2.9}, "range_in_decades": 0.8, "H's_rate_over_D's": 2.1}, "250 °C": {"prefactor_THz": 160.0, "log10_of_the_rate_per_second": {"r²SCAN": 5.6, "HSE06": 6.2, "DD-PBE0": 6.0, "HISS": 5.9, "HSE06, relaxed": 5.9}, "range_in_decades": 0.6, "H's_rate_over_D's": 1.7}, "400 °C": {"prefactor_THz": 100.0, "log10_of_the_rate_per_second": {"r²SCAN": 7.3, "HSE06": 7.8, "DD-PBE0": 7.6, "HISS": 7.5, "HSE06, relaxed": 7.6}, "range_in_decades": 0.5, "H's_rate_over_D's": 1.5}}}, {"hop": "the proton moves to another O", "saddles_on_the_way": 2, "at_the_highest": "H turns on its O", "H_moves_Å": [3.66], "film's_change": {"furthest_move": "In by 0.46 Å", "bonds_broken": "1 In–O", "bonds_made": "1 In–O"}, "saddle": {"its_unstable_mode_moves_most": "H", "hydrogen": [{"nearest_O_Å": 0.991, "next_O_Å": 1.78, "between_those_O_Å": 2.69, "nearest_O's_metals": "In at 2.15 Å (5 O), In at 2.35 Å (5 O), W at 2.37 Å (6 O)", "Bader_charge_e": 0.57}], "atoms_within_3.5_Å_of_the_moving_H_xyz": "H 0.00 0.00 0.00; O -0.62 0.11 -0.76; O 0.52 0.35 1.67; In -1.57 0.09 1.39; In 1.32 0.04 -1.69; O 1.66 -1.67 -0.47; In 1.88 -1.35 1.57; O 2.43 1.43 -0.36; O -0.83 -2.63 -1.21; O -0.28 2.94 0.65; W -1.58 -1.44 -2.27; O -1.60 -1.93 1.90; O -3.04 -0.94 -1.25; O 0.17 -1.06 -3.25; In 0.24 2.23 2.64", "imaginary_wavenumber_cm⁻¹": 408}, "end": {"hydrogen_is": "a hydroxyl", "hydrogen": [{"nearest_O_Å": 0.975, "next_O_Å": 2.12, "between_those_O_Å": 3.06, "nearest_O's_metals": "W at 2.04 Å (6 O), In at 2.32 Å (5 O)", "Bader_charge_e": 0.6}]}, "end_over_the_start_eV": {"r²SCAN": 0.26, "HSE06": 0.27, "DD-PBE0": 0.27, "HISS": 0.24, "HSE06, relaxed": 0.25}, "barrier_eV": {"r²SCAN": 1.26, "HSE06": 1.23, "DD-PBE0": 1.24, "HISS": 1.28, "HSE06, relaxed": 1.24}, "barrier's_range_across_methods": {"eV": 0.05, "percent_of_their_mean": 4}, "zero-point_change_eV": -0.03, "rates": {"100 °C": {"prefactor_THz": 14.0, "log10_of_the_rate_per_second": {"r²SCAN": -3.8, "HSE06": -3.5, "DD-PBE0": -3.6, "HISS": -4.1, "HSE06, relaxed": -3.6}, "range_in_decades": 0.6, "H's_rate_over_D's": 1.5}, "250 °C": {"prefactor_THz": 12.0, "log10_of_the_rate_per_second": {"r²SCAN": 1.0, "HSE06": 1.2, "DD-PBE0": 1.1, "HISS": 0.8, "HSE06, relaxed": 1.1}, "range_in_decades": 0.4, "H's_rate_over_D's": 1.4}, "400 °C": {"prefactor_THz": 11.0, "log10_of_the_rate_per_second": {"r²SCAN": 3.7, "HSE06": 3.8, "DD-PBE0": 3.8, "HISS": 3.5, "HSE06, relaxed": 3.8}, "range_in_decades": 0.3, "H's_rate_over_D's": 1.4}}}]}, {"charge": "−1", "start": {"hydrogen_is": "H on metal", "hydrogen": [{"nearest_O_Å": 2.065, "its_metals": "W at 1.69 Å (6 O), In at 2.28 Å (6 O)", "Bader_charge_e": -0.3}]}, "search": "22 relaxations at neighbouring places, 11 NEBs and 15 saddles", "ionising": "It can give electrons to the conduction band, as it becomes a hydroxyl. In r²SCAN the lowest such way found has its top 0.70 eV over the start. That is only an upper bound, and has no rate, since the band lies well over its true edge at this k-point.", "hops": [{"hop": "H moves among the metals", "saddles_on_the_way": 1, "H_moves_Å": [3.23], "film's_change": {"furthest_move": "O by 0.57 Å", "move_over_0.5_Å": "1 O", "bonds_broken": "1 In–O"}, "saddle": {"its_unstable_mode_moves_most": "H", "hydrogen": [{"nearest_O_Å": 2.132, "its_metals": "W at 1.80 Å (6 O), In at 2.29 Å (4 O)", "Bader_charge_e": -0.37}], "atoms_within_3.5_Å_of_the_moving_H_xyz": "H 0.00 0.00 0.00; W 1.05 -0.16 -1.45; O 0.60 1.71 -1.13; O 0.50 -0.55 2.06; O -0.34 -1.11 -1.90; In -1.24 1.74 0.83; O 1.97 -1.21 -0.13; O 0.53 2.27 1.76; O -2.31 0.20 1.80; O -2.01 -2.36 0.52; In 2.23 2.31 0.35; In 1.51 -2.60 1.35; In -1.54 -1.67 2.46; O 3.08 0.85 -1.03; W 1.20 0.71 3.15", "imaginary_wavenumber_cm⁻¹": 72}, "end": {"hydrogen_is": "H on metal", "hydrogen": [{"nearest_O_Å": 2.624, "its_metals": "In at 1.75 Å (4 O)", "Bader_charge_e": -0.34}]}, "end_over_the_start_eV": {"r²SCAN": -0.81, "HSE06": -0.84, "DD-PBE0": -0.85, "HISS": -0.92, "HSE06, relaxed": -0.88}, "barrier_eV": {"r²SCAN": 0.51, "HSE06": 0.54, "DD-PBE0": 0.55, "HISS": 0.59, "HSE06, relaxed": 0.54}, "barrier's_range_across_methods": {"eV": 0.09, "percent_of_their_mean": 16}, "zero-point_change_eV": -0.06, "rates": {"100 °C": {"prefactor_THz": 20.0, "log10_of_the_rate_per_second": {"r²SCAN": 6.4, "HSE06": 6.0, "DD-PBE0": 5.8, "HISS": 5.3, "HSE06, relaxed": 6.0}, "range_in_decades": 1.2, "H's_rate_over_D's": 1.5}, "250 °C": {"prefactor_THz": 13.0, "log10_of_the_rate_per_second": {"r²SCAN": 8.2, "HSE06": 7.9, "DD-PBE0": 7.8, "HISS": 7.4, "HSE06, relaxed": 7.9}, "range_in_decades": 0.8, "H's_rate_over_D's": 1.3}, "400 °C": {"prefactor_THz": 11.0, "log10_of_the_rate_per_second": {"r²SCAN": 9.2, "HSE06": 9.0, "DD-PBE0": 8.9, "HISS": 8.6, "HSE06, relaxed": 9.0}, "range_in_decades": 0.6, "H's_rate_over_D's": 1.2}}}, {"hop": "H moves among the metals", "saddles_on_the_way": 1, "H_moves_Å": [2.57], "film's_change": {"furthest_move": "O by 1.17 Å", "move_over_0.5_Å": "5 O and 1 In", "bonds_broken": "6 In–O", "bonds_made": "2 In–O and 1 W–O"}, "saddle": {"its_unstable_mode_moves_most": "H", "hydrogen": [{"nearest_O_Å": 2.198, "its_metals": "In at 1.79 Å (6 O), In at 2.09 Å (5 O)", "Bader_charge_e": -0.41}], "atoms_within_3.5_Å_of_the_moving_H_xyz": "H 0.00 0.00 0.00; In 0.12 1.77 -0.20; In 1.90 -0.85 -0.19; O 0.19 -1.98 -0.94; O 0.78 0.75 1.95; O -1.54 -0.80 1.40; O 1.25 0.32 -1.86; W -0.59 -0.67 -2.17; O -1.43 0.99 -1.72; O -1.56 1.96 1.30; W -0.90 0.32 2.70; O 1.56 -2.13 1.47; In -0.56 -2.95 0.73; O -2.08 -1.62 -2.15; O 1.98 2.81 -0.50", "imaginary_wavenumber_cm⁻¹": 284}, "end": {"hydrogen_is": "H on metal", "hydrogen": [{"nearest_O_Å": 2.031, "its_metals": "In at 1.80 Å (5 O), In at 1.93 Å (5 O)", "Bader_charge_e": -0.4}]}, "end_over_the_start_eV": {"r²SCAN": 0.37, "HSE06": 0.25, "DD-PBE0": 0.26, "HISS": 0.22, "HSE06, relaxed": 0.25}, "barrier_eV": {"r²SCAN": 0.83, "HSE06": 0.79, "DD-PBE0": 0.8, "HISS": 0.85, "HSE06, relaxed": 0.79}, "barrier's_range_across_methods": {"eV": 0.07, "percent_of_their_mean": 8}, "zero-point_change_eV": -0.04, "rates": {"100 °C": {"prefactor_THz": 4.4, "log10_of_the_rate_per_second": {"r²SCAN": 1.5, "HSE06": 2.0, "DD-PBE0": 1.9, "HISS": 1.1, "HSE06, relaxed": 2.0}, "range_in_decades": 0.9, "H's_rate_over_D's": 1.6}, "250 °C": {"prefactor_THz": 3.3, "log10_of_the_rate_per_second": {"r²SCAN": 4.6, "HSE06": 4.9, "DD-PBE0": 4.8, "HISS": 4.3, "HSE06, relaxed": 4.9}, "range_in_decades": 0.6, "H's_rate_over_D's": 1.4}, "400 °C": {"prefactor_THz": 2.9, "log10_of_the_rate_per_second": {"r²SCAN": 6.3, "HSE06": 6.6, "DD-PBE0": 6.5, "HISS": 6.1, "HSE06, relaxed": 6.5}, "range_in_decades": 0.5, "H's_rate_over_D's": 1.3}}}]}], "note_on_the_runs": "A run of rough relaxations has up to four, with the time of all and the steps of the longest.", "run_times": ["rough r²SCAN relaxations of a search, in our DFT code, 11 runs (166 atoms): 148 to 1,520 s each on 4 vCPUs (AMD EPYC, Intel Xeon).", "rough r²SCAN bands, with their saddles and descents, in our DFT code, 37 runs (166 atoms): 348 to 4,661 s each on 4 vCPUs (AMD EPYC, Intel Xeon).", "r²SCAN saddle search and single point, in our DFT code, 6 runs (166 atoms): 300 to 673 s each on 8 vCPUs (AMD EPYC).", "single points in HSE06, DD-PBE0, HISS, with the search for lower states, in our DFT code, 10 runs (166 atoms): 44 to 79 s each on one H100.", "HSE06 saddle search and single point, in our DFT code, 5 runs (166 atoms): 37 to 44 s each on one H100.", "r²SCAN relaxation and single point, in our DFT code, 5 runs (166 atoms): 233 to 403 s each on 8 vCPUs (AMD EPYC).", "HSE06 relaxation and single point, in our DFT code, 5 runs (166 atoms): 24 to 32 s each on one H100.", "the whole cell's rough r²SCAN force constants, by finite differences, in our DFT code, 7 runs (166 atoms): 181 to 243 s each on one H100."]}